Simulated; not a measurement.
{"formula": "MnAl2I4Br4", "space_group": "C2/m", "property": "effective masses", "method": {"name": "r²SCAN+U+rVV10 without spin–orbit coupling or phonons, as the bare bands' conductivity masses, averaged over each edge's carriers at 300 K", "program": "The DFT code and BoltzTraP2 26.3.1"}, "notes": ["A carrier's mass is the harmonic mean over directions.", "The distance to the next band is the least at one k-point, among the states within 0.1 eV of the edge.", "The masses are averaged over magnetic domains.", "Spin–orbit coupling on its heavy atoms can change the masses markedly.", "The moments are held in their order, which a real crystal may have lost at 300 K. Another order, even of nearly the same energy, can halve or double a heavy mass.", "These masses can depend strongly on the U, and with the same U two codes differed by a quarter in one of our tests. Real carriers in such a crystal may hop as small polarons, which are left out.", "The remaining notes are on the crystal's structure and ground state.", "In our tests on five chlorides and bromides, the gap in r²SCAN with a U was up to 1.5 eV too narrow.", "r²SCAN+U+rVV10 can choose the wrong magnetic order, or give one to a crystal that really has none."], "caution": "Some of these results are doubtful; see the notes after them.", "structure": {"cell": {"a": 13.934, "b": 8.36, "c": 6.607, "beta": 95.27}, "sites": [["Mn", "2a", 0, 0, 0], ["Al", "4i", 0.1796, 0, 0.6256], ["I", "8j", 0.0925, 0.2396, 0.7696], ["Br", "4i", 0.1651, 0, 0.271], ["Br", "4i", 0.3399, 0, 0.724]], "relaxed_in": "r²SCAN+U+rVV10 (U = 1.7 eV on Mn)", "starting_structure": "a calculated one from the Open Quantum Materials Database"}, "values": {"electron_mass_mₑ": 1.2, "electron_masses_by_direction_mₑ": {"along a": 0.93, "along b": 1.3, "normal to the ab plane": 1.6}, "electron_density_of_states_mass_mₑ": 1.1, "effective_density_of_conduction_states_at_300_K_per_cm3": 2.7e+19, "distance_to_the_next_conduction_band_of_its_spin_eV": 0.18, "hole_mass_mₑ": 6.6, "hole_masses_by_direction_mₑ": {"at 17° from [10−1]": 3.5, "along b": 7.1, "at 23° from [101]": 33}, "hole_density_of_states_mass_mₑ": 5.0, "effective_density_of_valence_states_at_300_K_per_cm3": 2.8e+20, "distance_to_the_next_valence_band_of_its_spin_eV": 0.22}, "ground_state": {"method": "r²SCAN+U+rVV10", "program": "dft", "energy_above_hull_meV_per_atom": 9, "magnetic_order": "antiferromagnetic"}, "notes_on_the_results": {"notes": ["The magnetic cell is twice as large as the crystal's primitive cell. That folds the bands, so the next band can be the same one, brought from another wavevector.", "The remaining notes are on the crystal's structure and ground state.", "The crystal's relaxation moved far from the starting structure."], "on_the_method": {"known_error": "We have no test on magnets or on bands as narrow as its holes', whose masses depend strongly on the functional and the U, and whose real carriers often hop as small polarons."}}, "run_times": {"this_property": ["r²SCAN+U+rVV10 single point with band energies, 5 runs (22 atoms, 64 k-points, spin-polarised): from 67 s (bands at 42 k-points) to 5.2 min (bands at 320 k-points) on 16 vCPUs (Intel Xeon), summing to 14 min.", "BoltzTraP2, band interpolation and Boltzmann transport (22 atoms, 18 bands, 337 irreducible k-points): 5 s on 4 vCPUs (AMD EPYC).", "Together these used 3.8 vCPU-hours."]}}